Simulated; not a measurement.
{"step": "SiH3OC(CF3)(CHC(CF3)(O))* → hfac* + SiH3*", "abbreviations": {"hfac": "hexafluoroacetylacetonate, C5HO2F6"}, "face": "Rh(211)", "about": "Part of a network of reactions for the thermal atomic layer deposition of Rh on itself. The slab was cut from the crystal at rev-vdW-DF2's lattice (a = 3.811 Å), and is 8.4 Å thick, with its lowest 50% of atoms held. It has (111) terraces three atoms wide, between (100) steps. In rev-vdW-DF2's tests of this slab with Cl, CO and an adatom, a finer k-mesh than the energies' moved an energy of adsorption by up to 0.02 eV (1.3%), a wider cell (where the site was the same) by 0.006 eV (0.4%), and more held layers by 0.03 eV (1.7%), where the percentages are of those energies' mean size. The clean slab has no moment in rev-vdW-DF2, but r²SCAN+rVV10 has a magnetic state that is 2 meV an atom lower, which isn't used.", "method": "Plane-wave PAW DFT in our DFT code. rev-vdW-DF2 made the structures and vibrations, from starts that learned potentials proposed, and r²SCAN+rVV10, optB88-vdW and RPBE are single points on those structures. optB88-vdW is close kin to rev-vdW-DF2, so their agreement shows little, and RPBE has no dispersion, so it binds large fragments too weakly. A star marks what is adsorbed. Each fragment is alone in its cell on a clean face, where a film that grows is crowded and rough. Energies are electronic, with no zero-point energy unless they say so. The slab is Rh120, with its lowest 60 atoms held, in a cell of 1.78 nm² by 30 Å, with a dipole correction. Its k-mesh is 2×2 shifted for structures and 2×2 shifted for energies, which are extrapolated from a Gaussian smearing of 0.2 eV. Each energy had a search for lower electronic states. rev-vdW-DF2's also tested for a magnet, and the other methods have spin only where it found one. Reactants and products are each at their lowest found, and apart, from runs that aren't among those timed here. For a metal complex that any cycle doses, a whole silane, H2, O2, O3 and N2O, that is only among the forms in which it lands from the gas.", "search": "The learned potential PET-MAD began 36 scans and 80 guesses with the bonds half made, and refined the lowest.", "known_errors": ["Against 9 binding energies of H, O and small molecules on Ru, Rh and Ir, derived from measurements, the mean absolute error was 0.33 eV (29% of the mean size) in rev-vdW-DF2, 0.49 (43%) in r²SCAN+rVV10, 0.33 (29%) in optB88-vdW and 0.29 (25%) in RPBE. In rev-vdW-DF2, all of them were too strong. RPBE's error is mostly that of NH₃ and two alkanes, which it binds too weakly or not at all. In rev-vdW-DF2, 7 differences between them of over 0.2 eV (0.61 on average) were 25% off, and 100% had the right sign. So rev-vdW-DF2 missed our pass mark (0.2 eV and 25%, with differences under 50% off and 85% right in sign). Trends between faces are barely tested. No measured case had a halogen, a precursor or a large ligand, or was on Mo or a compound.", "A random 162 steps were searched again on PET-MAD alone, about three times as hard and from another seed. In rev-vdW-DF2 its top was over 0.1 eV lower (about 14% of a typical barrier) in 24, and that much higher in 11. Only 10 of the lower ones were converged saddles that lead to the products, and those were at most 0.5 eV lower.", "As a test of the program alone, VASP made r²SCAN+rVV10 single points on the same structures for 1099 steps of smaller fragments without spin. Its barriers differed from our DFT code's by a mean 0.004 eV (0.6% of their mean size), and by at most 0.03."], "outcome": "Its barrier is unknown, which doesn't show that the step is slow. The search with the potential found no path from these reactants to these products.", "reaction_energy_eV": {"rev-vdW-DF2": -1.61, "r²SCAN+rVV10": -1.95, "optB88-vdW": -1.31, "RPBE": -1.19, "range": "0.76 eV, 50% of their mean size (0.64 eV without RPBE)", "signs": "agree"}, "notes": ["SiH3OC(CF3)(CHC(CF3)(O))* is taken as it lands from the gas, with no full bond from its Si to the slab. A form with one may be much lower, and may be the one in which it lands on another face.", "Whatever has over nine atoms other than H is in a wider cell than the rest. Each energy is taken against its own cell's clean slab."], "run_times": ["a search for a fragment's poses with the learned potential PET-MAD (138 atoms): 1,046 s on 16 vCPUs (AMD EPYC).", "a search for a step's saddles with the learned potential PET-MAD (138 atoms): 7,600 s on 16 vCPUs (Intel Xeon)."]}